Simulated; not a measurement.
{"material": "amorphous Zn₃₁Sn₂₈In₂₄Si₁₇ oxide", "family": "amorphous oxide semiconductors", "design": {"base": "In", "second": "Sn", "second_percent": 28, "third": "Zn", "third_percent": 31, "fourth": "Si", "fourth_percent": 17}, "nominal_atomic_percent": {"In": 9.34, "O": 61.09, "Si": 6.61, "Sn": 10.89, "Zn": 12.06}, "method": "One cell of this glass, which learned potentials quenched from the melt and DFT then relaxed. One cell's values scatter about the glass's. Springs kept the hot anions from pairing. So fast a quench leaves more disorder than a real glass has, and the composition may really crystallise or unmix. VASP then calculated the cells in r²SCAN+rVV10 at one k-point, without spin. A cell counts as relaxed if no force is over 0.15 eV/Å. A learned potential proposes how the ions follow a strain or a field, and directions in which it slides are pinned. That can leave one cell's modulus a fifth too high. The moduli are Voigt's averages, an upper bound. Neighbours are counted within 1.32 times the cation's usual distance to its three nearest anions, and their means are over the cations. The mean bond length averages each kind of bond's median. The formation energy is from the elements' crystals and molecules, whose runs had their own cutoff and k-meshes, with no correction. The electrons' responses are plain r²SCAN's. The spectrum is of independent electrons on a finer mesh, with the empty bands raised by HSE06's shift. Tauc's line is fitted where α is 30,000 to 200,000 per cm, and no gap is given where it ends well below the cells' lowest transitions. The index is at 633 nm, from ε∞ in a finite field, with that spectrum's dispersion.", "check_against_measurements": {"summary": "Against measurements on dense films and bulk glasses of oxides and oxynitrides, this method's mean error, and its root-mean-square error in a change, were: density 1% low and 5% (45 cases); Young's modulus 18% low and 21% (29 cases); index 1% high and 3% (34 cases); dielectric constant κ 3% low and 37% (76 cases); Tauc gap 13% low and 23% (31 cases, and 1 with no value). Over amorphous materials of all sorts, they were 1% high and 2% for 50 bond lengths, and 1% high and 13% for 53 coordination numbers. No formation energy or thermal conductivity was compared.", "properties": {"density": {"bar": "met", "least_change_taken_as_resolved": "12%"}, "Young's modulus": {"bar": "missed, with an error in a change of 21% (23% among films), against a bar of 11% and 64% for predicting no change", "least_change_taken_as_resolved": "26%"}, "refractive index": {"bar": "missed, with an error in a change of 4.1% among films, against a bar of 3.5% and 19% for predicting no change", "least_change_taken_as_resolved": "7%"}, "dielectric constant κ": {"bar": "missed, with an error in a change of 37% (45% among films), against a bar of 15% and 90% for predicting no change", "least_change_taken_as_resolved": "57%"}, "mean bond length": {"bar": "missed, with an error in a change of 2.7% among films, against a bar of 2% and 22% for predicting no change", "least_change_taken_as_resolved": "4%"}, "mean coordination number": {"bar": "missed, with an error in a change of 13% (15% among films), against a bar of 10% and 69% for predicting no change", "least_change_taken_as_resolved": "17%"}}}, "atoms_in_the_cell": {"In": 8, "O": 60, "Si": 7, "Sn": 11, "Zn": 12}, "density_g_per_cm3": 5.567, "youngs_modulus_gpa": 107.555, "mean_coordination": 5.132, "mean_bond_length_angstrom": 2.014, "formation_energy_ev_per_atom": -1.977, "bulk_modulus_gpa": 101.192, "shear_modulus_gpa": 40.653, "failures": [], "structure_from_the_learned_potential": {"cubic_cell_side_angstrom": 10.786, "positions_angstrom": {"In": [[1.7, 8.643, 8.188], [2.134, 6.562, 10.704], [2.546, 4.422, 6.44], [10.412, 4.626, 5.032], [6.027, 1.454, 6.236], [8.796, 1.577, 4.269], [1.359, 1.633, 3.155], [2.101, 7.453, 4.974]], "O": [[2.314, 10.227, 9.567], [2.464, 0.642, 4.645], [1.074, 9.004, 3.899], [10.458, 9.27, 7.065], [2.976, 4.713, 0.609], [2.315, 9.529, 6.349], [6.334, 6.794, 4.348], [3.976, 3.133, 5.686], [3.152, 2.945, 3.124], [1.724, 5.086, 4.499], [7.55, 0.229, 5.199], [4.194, 0.551, 6.882], [3.195, 7.418, 9.044], [6.808, 5.681, 1.961], [1.763, 1.157, 7.263], [6.077, 5.561, 6.863], [9.306, 3.399, 8.227], [5.213, 5.604, 9.868], [10.241, 0.045, 3.521], [9.012, 0.608, 8.463], [10.042, 0.933, 6.092], [5.051, 10.2, 9.601], [10.574, 2.769, 3.946], [6.093, 2.853, 8.016], [0.896, 6.055, 1.886], [3.658, 6.351, 6.099], [3.517, 4.576, 8.276], [1.082, 3.115, 1.61], [0.658, 3.662, 6.658], [0.88, 8.095, 10.069], [7.52, 0.8, 0.011], [1.236, 10.759, 1.724], [7.607, 9.282, 9.511], [8.092, 2.499, 2.525], [8.194, 7.827, 2.804], [6.68, 10.533, 7.542], [3.404, 2.316, 9.864], [7.65, 5.038, 9.236], [1.138, 6.988, 6.875], [0.565, 1.902, 9.644], [9.164, 6.446, 0.527], [5.13, 1.354, 4.172], [8.257, 8.342, 6.318], [3.167, 7.983, 1.163], [10.457, 8.562, 1.748], [0.84, 4.952, 9.723], [5.605, 7.948, 2.08], [5.745, 8.079, 7.915], [10.515, 6.883, 4.652], [5.459, 4.015, 3.793], [8.948, 5.464, 6.382], [7.575, 2.936, 5.707], [9.769, 10.101, 10.525], [3.676, 6.234, 3.088], [3.735, 8.698, 3.784], [9.352, 3.653, 0.3], [9.588, 6.93, 8.726], [9.193, 4.975, 3.266], [5.871, 2.901, 0.291], [4.306, 0.027, 1.518]], "Si": [[4.431, 2.822, 4.167], [2.724, 0.345, 6.229], [0.323, 9.738, 2.66], [8.417, 10.72, 9.826], [4.042, 7.737, 2.507], [6.139, 9.475, 8.649], [6.784, 7.086, 2.818]], "Sn": [[9.764, 8.094, 10.435], [8.597, 10.29, 6.744], [1.737, 3.317, 10.477], [9.922, 7.254, 6.684], [9.609, 4.97, 9.621], [2.309, 4.767, 2.563], [4.559, 6.377, 8.064], [7.566, 4.174, 7.318], [9.891, 6.777, 2.657], [10.722, 2.05, 7.67], [4.922, 3.626, 9.481]], "Zn": [[4.155, 10.588, 3.408], [4.932, 5.566, 4.827], [7.247, 4.126, 3.106], [6.845, 5.666, 0.091], [6.77, 7.261, 6.168], [9.907, 3.52, 2.118], [3.594, 9.604, 0.175], [3.515, 0.712, 8.753], [0.424, 10.144, 5.4], [7.778, 2.663, 0.512], [5.573, 0.967, 0.561], [0.825, 0.139, 10.555]]}}, "structure_relaxed_by_dft": {"cubic_cell_side_angstrom": 10.75, "positions_angstrom": {"In": [[1.678, 8.61, 8.158], [2.122, 6.542, 10.663], [2.526, 4.437, 6.431], [10.377, 4.595, 5.011], [6.004, 1.449, 6.225], [8.754, 1.551, 4.235], [1.37, 1.623, 3.12], [2.108, 7.449, 4.967]], "O": [[2.308, 10.185, 9.525], [2.454, 0.622, 4.62], [1.074, 8.973, 3.864], [10.438, 9.237, 7.044], [2.989, 4.698, 0.594], [2.33, 9.458, 6.316], [6.302, 6.805, 4.34], [3.948, 3.123, 5.688], [3.145, 2.932, 3.12], [1.716, 5.072, 4.478], [7.506, 0.205, 5.178], [4.187, 0.53, 6.858], [3.186, 7.413, 9.022], [6.781, 5.681, 1.967], [1.738, 1.114, 7.229], [6.05, 5.541, 6.836], [9.272, 3.38, 8.191], [5.203, 5.613, 9.847], [10.158, 0.02, 3.477], [9.009, 0.604, 8.431], [9.997, 0.925, 6.048], [5.048, 10.163, 9.604], [10.547, 2.742, 3.922], [6.067, 2.843, 7.999], [0.885, 6.019, 1.864], [3.651, 6.348, 6.093], [3.494, 4.565, 8.272], [1.095, 3.1, 1.583], [0.657, 3.64, 6.636], [0.852, 8.057, 10.023], [7.482, 0.806, 0.004], [1.23, 10.727, 1.706], [7.61, 9.239, 9.488], [8.062, 2.489, 2.51], [8.174, 7.827, 2.797], [6.676, 10.521, 7.552], [3.407, 2.299, 9.828], [7.618, 5.021, 9.195], [1.139, 6.925, 6.858], [0.572, 1.905, 9.596], [9.101, 6.42, 0.514], [5.114, 1.343, 4.178], [8.234, 8.318, 6.295], [3.134, 7.96, 1.166], [10.423, 8.516, 1.713], [0.844, 4.944, 9.667], [5.583, 7.949, 2.065], [5.73, 8.063, 7.888], [10.478, 6.873, 4.635], [5.447, 4.002, 3.798], [8.909, 5.438, 6.35], [7.557, 2.916, 5.682], [9.747, 10.087, 10.507], [3.683, 6.197, 3.066], [3.721, 8.651, 3.791], [9.333, 3.635, 0.289], [9.543, 6.908, 8.685], [9.16, 4.954, 3.254], [5.845, 2.9, 0.318], [4.255, 0.05, 1.535]], "Si": [[4.415, 2.811, 4.169], [2.717, 0.316, 6.204], [0.308, 9.699, 2.626], [8.403, 10.699, 9.798], [4.025, 7.707, 2.498], [6.132, 9.445, 8.641], [6.76, 7.091, 2.811]], "Sn": [[9.703, 8.074, 10.391], [8.571, 10.252, 6.717], [1.746, 3.313, 10.423], [9.89, 7.217, 6.654], [9.577, 4.954, 9.58], [2.313, 4.748, 2.548], [4.542, 6.365, 8.049], [7.539, 4.155, 7.289], [9.858, 6.754, 2.649], [10.682, 2.03, 7.635], [4.911, 3.63, 9.473]], "Zn": [[4.13, 10.542, 3.42], [4.931, 5.544, 4.84], [7.226, 4.123, 3.103], [6.85, 5.687, 0.095], [6.734, 7.257, 6.159], [9.883, 3.495, 2.106], [3.557, 9.584, 0.193], [3.53, 0.695, 8.73], [0.41, 10.11, 5.352], [7.747, 2.668, 0.511], [5.546, 0.962, 0.574], [0.829, 0.153, 10.508]]}}, "run_times": ["melt and quench on the learned potential PET-MAD-S 1.6 (with VASP's single points, to correct its pressure), 6 runs (98 to 103 atoms): 2,009 to 6,275 s each on 16 vCPUs (AMD EPYC, Intel Xeon).", "r²SCAN+rVV10 relaxation in VASP, 6 runs (98 to 103 atoms): 478 to 2,960 s each on 16 vCPUs (AMD EPYC, Intel Xeon).", "r²SCAN response to a field in VASP, 4 runs (98 to 103 atoms): 1,301 to 3,467 s each on 16 vCPUs (AMD EPYC, Intel Xeon).", "r²SCAN+rVV10 force constants in VASP, 4 runs (98 to 103 atoms): 1,282 to 2,108 s each on 16 vCPUs (AMD EPYC, Intel Xeon).", "r²SCAN+rVV10 elastic constants in VASP, 6 runs (98 to 103 atoms): 2,417 to 7,783 s each on 16 vCPUs (AMD EPYC, Intel Xeon).", "HSE06 levels in VASP, 4 runs (98 to 103 atoms): 201 to 322 s each on 16 vCPUs (AMD EPYC, Intel Xeon).", "r²SCAN optical spectrum in VASP, 4 runs (98 to 103 atoms): 1,338 to 1,606 s each on 16 vCPUs (AMD EPYC, Intel Xeon)."]}